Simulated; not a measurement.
{"formula": "Co", "space_group": "P6/mmm", "property": "magnetocrystalline anisotropy and orbital moments", "method": {"name": "r²SCAN with spin–orbit coupling, in the projected form, by second variation, summed by tetrahedra", "program": "dft", "known_error": "On 20 ferromagnetic metals in our tests, given their measured structures and orders, it had the measured easy direction for 16 and the anisotropy constant within a factor of two for 10, but another order can reverse its sign. r²SCAN has no unique form for spins that can tilt. On 60 random magnets with small cells, in the DFT code but with smearing, older PAW data and coarser k-meshes, the spin–orbit part in its multicollinear form, which we trust less, differed from the projected form's by a median of 21%, and had the other sign for 6. In the projected form, second variation came within 10% of self-consistent runs for 56 of the 58 of those that had both."}, "notes": ["The anisotropy is for 0 K, and includes the dipolar energy. We haven't tested the orbital moments against measurements.", "An element's sites are numbered as they come in the structure.", "The remaining notes are on the crystal's structure and ground state.", "r²SCAN can give a metal moments that are too large, or that the real one lacks, and can choose the wrong order."], "caution": "The crystal's structure or ground state is in some doubt; see the notes after the results.", "structure": {"cell": {"a": 3.939, "c": 2.412}, "sites": [["Co", "1a", 0, 0, 0], ["Co", "2d", "1/3", "2/3", 0.5]], "relaxed_in": "r²SCAN", "starting_structure": "a calculated one from the Open Quantum Materials Database"}, "values": {"anisotropy_constant_MJ_per_m3": -2.13, "anisotropy_energy_meV_per_magnetic_atom": -0.14, "easy_plane_at_right_angles_to": "c", "direction_is_clear_of_the_k_point_error": true, "field_that_turns_it_out_of_the_plane_T": 2.8, "spin_magnetisation_T": 1.91, "orbital_moments_μB": {"spins along c": {"Co1": 0.075, "Co2": 0.069}, "spins along a": {"Co1": 0.083, "Co2": 0.079}}}, "measured": ["Measured on Co (hcp, P63/mmc): magnetic anisotropy constant 0.45 MJ/m³ (290 K).", "Measured on Co (hcp, P63/mmc): magnetic anisotropy constant 0.45 MJ/m³.", "Measured on Co (P63/mmc): saturation magnetisation 1.759 T (300 K).", "Measured on Co (P63/mmc): saturation magnetisation 1.817 T (0 K).", "Measured on Co (P63/mmc): saturation magnetisation 1.79 T (298 K)."], "ground_state": {"method": "r²SCAN", "program": "dft", "energy_above_hull_meV_per_atom": 102, "magnetic_order": "ferromagnetic"}, "notes_on_the_results": {"notes": ["Spin–orbit coupling is added to the collinear state by second variation. In r²SCAN the spin moments within atomic spheres are Co1 1.85, Co2 1.94 μB.", "The spins lie in the plane at right angles to c. Along c they cost 0.144 meV per magnetic atom more, so K = −2.13 MJ/m³, to within about 0.06 from the k-points and how they are summed.", "In meV per magnetic atom, the energy along a less that along c is made of −0.148 from spin–orbit coupling in second variation with smearing, +0.006 from removing the smearing and −0.002 from the dipolar fields between the atoms (without a sample's shape). Half the change in each element's spin–orbit energy is Co −0.148. That would add up to the first part if second order were exact.", "Orbital moments are means over a site's atoms, projected on orthogonalised (Löwdin) atomic orbitals, in second variation, and positive where parallel to the atom's spin.", "As a magnet it has no easy axis, and so no magnetic hardness.", "The dipolar part is summed over the spin density of the run without spin–orbit coupling. It leaves out each atom's field on itself, taking an atom to be all the points that lie nearest to it.", "In its projected form, r²SCAN sees the spin density only along the direction that is being tested, so a tilt of the spins away from that direction has no exchange field.", "The finest k-mesh has 12,000 points. The directions' energies are summed on it by tetrahedra, which have no smearing but converge more slowly with the k-mesh. The density, the spin and orbital moments and the elements' shares have a Gaussian smearing of 0.1 eV. The PAW data and the cutoff, of 561 eV, are the defaults of the DFT code.", "The remaining notes are on the crystal's structure and ground state.", "The crystal lies 102 meV per atom above another structure of this formula, one from the Materials Project in space group Im-3m.", "Another structure of this formula, a measured one (COD 9010968) in space group Fm-3m, lies 96 meV per atom below the crystal."]}, "run_times": {"this_property": ["r²SCAN single point (3 atoms, 1,500 k-points, spin-polarised): 7 s on 4 vCPUs (Intel Xeon).", "NumPy and SciPy, dipolar sum over the spin density: 1 s on 4 vCPUs (Intel Xeon).", "r²SCAN single point with force-theorem magnetic anisotropy, continued from the converged state (3 atoms, 1,500 k-points, 12,000-point k-mesh for the non-self-consistent bands, spin-polarised): 45 s on 4 vCPUs (Intel Xeon).", "Together these used 3.5 vCPU-minutes."]}}